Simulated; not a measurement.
{"formula": "LiGdOSe", "space_group": "P4/nmm", "property": "band gap", "method": {"name": "HSE06, without phonons or spin–orbit coupling", "program": "dft", "known_error": "In our tests on 150 semiconductors to which it gave 1 to 4 eV, HSE06 missed the measured gap by 0.3 eV on average, and was up to about 1 eV too narrow in ionic ones."}, "notes": ["HSE06's band edges were sought on its k-mesh, at points where the ground state's bands lie at or near their edges, and where its own levels pointed to a narrower gap. So a place that symmetry doesn't fix is usually taken from those bands, and is only rough.", "HSE06 with spin–orbit coupling isn't set up here for magnets.", "Coordinates of k are in the reciprocal axes of the conventional cell.", "The remaining notes are on the crystal's structure and ground state.", "r²SCAN can choose the wrong magnetic order, or give one to a crystal that really has none."], "values": {"band_gap_eV": 3.54, "gap_type": "indirect, but nearly direct", "valence_top_at": "near k = (0.2, 0, 0)", "conduction_bottom_at": "Γ", "least_direct_gap_eV": 3.56, "least_direct_gap_at": "Γ", "band_gap_with_spin_orbit_eV": null}, "structure": {"origin_choice": 2, "cell": {"a": 3.938, "c": 8.935}, "sites": [["Li", "2a", 0.75, 0.25, 0], ["Gd", "2c", 0.25, 0.25, 0.3728], ["O", "2b", 0.75, 0.25, 0.5], ["Se", "2c", 0.25, 0.25, 0.8223]], "relaxed_in": "r²SCAN", "starting_structure": "a calculated one, made by putting other elements into a structure from the Materials Project or the Crystallography Open Database and relaxing it with the learned potential PET-OMat"}, "ground_state": {"method": "r²SCAN", "program": "dft", "energy_above_hull_meV_per_atom": 9, "band_gap_eV": 3.17, "magnetic_order": "antiferromagnetic"}, "run_times": {"this_property": ["HSE06 single point with band energies (8 atoms, 75 k-points, bands at 7 k-points, spin-polarised): 19 s on 16 vCPUs (AMD EPYC).", "PBEsol+U single point (8 atoms, 16 k-points, spin-polarised): 6 s on 4 vCPUs (Intel Xeon 6975P-C).", "HSE06 single point (8 atoms, 75 k-points, spin-polarised): 84 s on 16 vCPUs (Intel Xeon).", "Together these used 28 vCPU-minutes."]}}